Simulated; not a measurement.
{"formula": "CuV4Te8", "space_group": "F-43m", "property": "relaxed structure and formation energy", "method": {"name": "r²SCAN+rVV10", "program": "dft"}, "notes": ["A learned potential took the relaxation's first steps, and DFT finished it. No distortion of lower symmetry was looked for, except any that an order of spins or orbitals brings, so the crystal may be unstable against one.", "The values with spin–orbit coupling rest on a further run, with no atom moved and the spins started along c. All the others leave it out.", "The hull is built from a list of measured and predicted phases of these elements, in the same method. Most of those were relaxed by a learned potential and then loosely by DFT, which in a few left the potential's cell as it was.", "In our tests the cohesive energies of 22 transition metals missed by 0.4 eV per atom on average, and a compound carries its elements' errors in proportion.", "The states at the Fermi level are averaged over about 0.1 eV.", "A label such as Te1 counts that element's sites, in the structure's order.", "The formation energy is relative to fcc Cu, bcc V and trigonal Te.", "Our list of phases has no other structure of this formula, so none was compared.", "r²SCAN+rVV10 can give a metal moments that are too large, or that the real one lacks, and can choose the wrong order."], "structure": {"cell": {"a": 10.909}, "sites": [["Cu", "4a", 0, 0, 0], ["V", "16e", 0.391, 0.391, 0.391], ["Te", "16e", 0.1343, 0.1343, 0.1343], ["Te", "16e", 0.632, 0.632, 0.632]], "relaxed_in": "r²SCAN+rVV10", "before_relaxation": {"source": "a calculated one from the Alexandria database", "space_group": "F-43m", "cell": {"a": 10.953}, "sites": [["Cu", "4a", 0, 0, 0], ["V", "16e", 0.3919, 0.3919, 0.3919], ["Te", "16e", 0.1356, 0.1356, 0.1356], ["Te", "16e", 0.6325, 0.6325, 0.6325]]}}, "values": {"formation_energy_eV_per_atom": -0.456, "energy_above_hull_meV_per_atom": 49, "cohesive_energy_eV_per_atom": 3.83, "band_gap_eV": 0.0, "states_at_fermi_level_per_eV_per_atom": 0.28, "unenhanced_sommerfeld_coefficient_mJ_per_K2_per_mol_of_atoms": 0.65, "density_g_per_cm3": 6.59, "volume_Å3_per_atom": 24.97, "magnetic_order": "ferromagnetic", "kind_of_order_is_decided_in_this_method": true, "net_moment_μB_per_formula_unit": 6.9, "formation_energy_with_spin_orbit_eV_per_atom": -0.452, "band_gap_with_spin_orbit_eV": 0.0, "states_at_fermi_level_with_spin_orbit_per_eV_per_atom": 0.26, "dimensions_of_bonding": 3, "is_polar": false, "nearest_neighbours_Å": {"Cu–Te": 2.54, "V–Te": 2.65}, "neighbours": {"Cu": "4 Te at 2.54 Å [CuTe₄ tetrahedron]", "V": "6 Te (3 at 2.65 and 3 at 2.83 Å) [VTe₆ octahedron, angles 78 to 100°]", "Te1": "1 Cu at 2.54 Å and 3 V at 2.83 Å", "Te2": "3 V at 2.65 Å"}, "shortest_distances_of_other_pairs_Å": {"V–V": 3.36}, "lowest_mixture_of_other_formulas": [{"formula": "VTe2", "space_group": "Pa-3", "share_of_atoms": 0.923, "formation_energy_eV_per_atom": -0.547, "structure_is_by_analogy": true}, {"formula": "Cu", "share_of_atoms": 0.077}], "energy_above_that_mixture_meV_per_atom": 49}, "notes_on_the_results": {"notes": ["Through its 4 Te, Cu shares corners with 12 V. Through its 6 Te, V shares edges with 6 V, and corners with 3 Cu.", "The relaxed crystal is itself among the listed phases, one from Alexandria."], "on_the_method": {"known_error": "On compounds with a large volume per atom in our tests, it missed measured formation enthalpies by 0.06 eV per atom and volumes by 1.7% on average. Its competing phases and elements may have used any of our builds. Put on one zero, their energies agreed within 0.13 meV per atom in nine of ten, but about one magnetic run in fifty ended in another state."}}, "run_times": {"relaxation_and_ground_state": ["The learned potential PET-OMat, first guess at the structure, which DFT may not use (13 atoms): 9 s on 4 vCPUs (Intel Xeon).", "r²SCAN+rVV10 single point, 4 runs (13 atoms): from 13 s (5×5×5 k-mesh, light settings) to 23 s (128 k-points, spin-polarised, light settings) on 4 vCPUs (Intel Xeon), summing to 78 s.", "r²SCAN+rVV10 single point, 7 runs (spin-polarised): from 10 s (13 atoms, 7×7×7 k-mesh) to 37 s (26 atoms, 64 k-points, light settings) on 16 vCPUs, summing to 2.3 min.", "r²SCAN+rVV10 relaxation, 2 runs (spin-polarised, 5 steps): 20 s (26 atoms, 64 k-points) and 33 s (13 atoms, 5×5×5 k-mesh) on 16 vCPUs.", "r²SCAN+rVV10 single point with band energies, 2 runs (13 atoms, 7×7×7 k-mesh, spin-polarised): 20 s (bands at 12 k-points) and 34 s (bands at 47 k-points) on 16 vCPUs (Intel Xeon).", "r²SCAN+rVV10 single point with density of states (13 atoms, 4×4×4 k-mesh, 8×8×8 k-mesh for the density of states, spin-polarised): 10 s on 16 vCPUs (AMD EPYC).", "r²SCAN+rVV10+SOC single point with density of states (13 atoms, 4×4×4 k-mesh, 8×8×8 k-mesh for the density of states): 74 s on 16 vCPUs (Intel Xeon).", "Together these used 93 vCPU-minutes."]}}